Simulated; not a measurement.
{"material": "amorphous La₄₁Zr₃₀Ta₂₉ oxide", "nominal_atomic_percent": {"La": 13.95, "O": 65.99, "Ta": 9.86, "Zr": 10.2}, "how_its_cells_were_made": "The learned potential PET-MAD-S 1.6 cooled 6 melts of about 100 atoms (starting temperature 4400 to 4500 K) at 96 to 99 K/ps, with its pressure corrected to DFT's, to 45% of their starting temperature, and then to 300 K in a few ps. VASP, in r²SCAN+rVV10 without spin, then relaxed each glass's atoms and volume at 0 K. Springs kept the hot anions from pairing. So fast a quench leaves more disorder than a real glass has, and the composition may really crystallise or unmix.", "cell": "Number 3 of 6. One cell's values scatter about the glass's.", "atoms_in_the_cell": {"La": 14, "O": 66, "Ta": 10, "Zr": 10}, "structure": {"method": "A learned potential's quench, last relaxed in r²SCAN+rVV10 by our DFT code.", "cubic_cell_side_angstrom": 11.069, "positions_angstrom": {"La": [[0.01, 0.85, 3.12], [8.56, 6.29, 5.98], [6.38, 2.71, 0.48], [7.13, 8.44, 8.47], [2.79, 9.51, 7.26], [1.21, 5.23, 7.98], [9.5, 10.59, 6.19], [0.5, 4.95, 3.98], [5.76, 4.79, 8.07], [9.3, 8.24, 2.87], [0.24, 2.42, 10.61], [7.16, 0.5, 3.24], [6.52, 6.61, 0.73], [5.46, 0.96, 6.47]], "O": [[7.45, 2.99, 8.85], [7.94, 2.54, 2.38], [7.24, 7.32, 3.67], [4.25, 5.71, 1.22], [7.51, 0.39, 10.72], [10.53, 4.79, 6.31], [0.93, 0.17, 6.53], [0.19, 0.05, 0.9], [2.34, 9.48, 4.85], [9.9, 0.76, 9.9], [4.87, 9.12, 8.62], [3.86, 3.52, 10.36], [3.24, 0.66, 7.73], [10.36, 7.07, 4.67], [5.51, 4.96, 4.99], [7.92, 6.07, 8.35], [3.62, 9.93, 10.45], [10.36, 8.39, 0.7], [7.23, 8.92, 0.03], [3.63, 5.36, 6.98], [3.31, 2.17, 5.58], [9.23, 8.28, 7.17], [8.88, 3.15, 0.12], [4.77, 2.72, 7.92], [6.67, 4.75, 10.47], [10.27, 5.89, 2.25], [7.39, 4.95, 2.17], [9.48, 1.63, 7.3], [2.23, 1.05, 10.4], [10.69, 9.66, 4.3], [7.34, 10.92, 7.67], [1.43, 4.88, 10.56], [9.12, 4.16, 3.97], [5.51, 0.53, 1.48], [5.33, 3.14, 2.79], [5.37, 9.46, 3.11], [4.68, 9.77, 5.56], [2.57, 3.03, 1.77], [1.8, 5.79, 1.8], [7.78, 4.15, 6.2], [1.24, 7.83, 2.98], [10.92, 6.8, 9.35], [6.9, 2.08, 5.01], [2.88, 9.62, 2.07], [0.61, 2.68, 5.31], [1.83, 2.82, 8.21], [9.43, 1.23, 4.63], [2.65, 7.42, 8.63], [2.11, 7.86, 0.17], [5.33, 6.78, 9.58], [2.44, 0.76, 3.33], [9.26, 9.34, 9.37], [6.26, 7.49, 6.32], [1.9, 6.56, 5.35], [8.94, 10.46, 2.13], [10.8, 3.15, 2.04], [4.2, 7.26, 3.99], [7.52, 9.71, 4.88], [5.12, 0.99, 9.93], [4.81, 0.8, 4.09], [0.64, 8.47, 6.84], [4.7, 8.17, 0.71], [10.44, 3.93, 9.0], [9.31, 5.62, 0.17], [2.92, 4.38, 4.14], [0.92, 9.62, 9.34]], "Ta": [[9.15, 4.16, 1.78], [3.7, 10.32, 3.72], [0.87, 8.19, 4.78], [2.89, 4.51, 0.71], [1.76, 1.82, 6.57], [3.78, 5.7, 5.14], [3.63, 1.87, 9.26], [10.71, 8.45, 8.53], [3.92, 7.98, 9.86], [6.1, 8.46, 4.68]], "Zr": [[6.95, 3.82, 4.0], [5.63, 10.33, 0.08], [0.18, 6.58, 0.51], [9.44, 3.01, 5.85], [3.62, 2.46, 3.52], [1.78, 10.11, 0.11], [8.68, 4.61, 9.57], [3.14, 7.49, 2.0], [9.29, 10.32, 0.13], [8.21, 1.19, 8.89]]}}, "density": {"method": "The volume that VASP's r²SCAN+rVV10 gave after the learned potential's quench.", "known_error": "It was 4% from the measured density (root mean square) in 45 oxide glasses and dense films.", "g_per_cm3": 7.01}, "thermal_conductivity": {"method": "Calculated by the harmonic theory of Allen and Feldman, in r²SCAN+rVV10 without spin, by our plane-wave PAW DFT code. That relaxed the cell's atoms again at its volume, to 0.003 eV/Å, and found its force constants by perturbation theory, at 500 eV and Γ. They were interpolated to 4×4×4 wavevectors, with the long-ranged forces of the Born charges. A mode's diffusivity sums its couplings to the others by the heat flux, and we gave that sum's delta function a Gaussian's standard deviation of 1 meV, which is four spacings of the lower half of the modes. The modes have Bose–Einstein statistics, and the structure is frozen at every temperature. Anharmonicity, the long free paths of sound waves, any electrons' heat and a film's interfaces are left out.", "known_error": "It usually reads low, and it failed its check on films. For about 55 bulk oxide glasses at room temperature, it gave a median 0.8 of the measured value, and 0.65 to 1.1 for eight in ten. About a quarter of those were measured as diffusivities, which we multiplied by our own heat capacities. For 19 oxide and nitride films the median was 0.8 too, but that range was 0.5 to 1.6, and it predicted the changes between one laboratory's films no better than assuming none. In–Zn and In–Ga–Zn oxides read 0.45 to 0.75, and no oxide of Hf or Zr could be checked. Other temperatures are nearly unchecked, and the cold values can be much lower still, as Si₃N₄'s was at 100 K.", "at_300_k_w_per_m_k": 0.83, "along_x_y_and_z_at_300_k_w_per_m_k": [0.847, 0.848, 0.796], "by_temperature_w_per_m_k": {"100 K": 0.434, "150 K": 0.589, "200 K": 0.699, "250 K": 0.776, "300 K": 0.83, "400 K": 0.897, "500 K": 0.933, "600 K": 0.955}}, "dielectric_response": {"method": "Perturbation theory in r²SCAN+rVV10 by our DFT code, on a shifted 2×2×2 mesh, with the ions' part from the harmonic modes at Γ. One soft mode can dominate that part in a cell.", "known_error": "These weren't themselves checked against measurements. In 356 oxide cells both constants were a median 2% above those of a method in VASP, whose static constant erred by about 25% against measured oxides. That one was 1.6 to 1.8 times too high for five of nine films with much La or Zr, and only 0.4 to 0.6 of the four highest measured constants, those of Nb₂O₅, SrTa₂O₆, LaLuO₃ and a bismuth borate.", "electronic_dielectric_constant": 4.59, "static_dielectric_constant": 26.2, "mean_born_charges_e": {"La": 4.34, "O": -2.56, "Ta": 5.72, "Zr": 5.13}}, "run_times": ["r²SCAN+rVV10 relaxation, perturbation theory with a field and Allen–Feldman sums in our DFT code (100 atoms): 718 s on 16 vCPUs (AMD EPYC)."]}